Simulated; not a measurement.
{"formula": "Sc3AlC3", "space_group": "Pmma", "property": "optical response and colour of a metal", "method": {"name": "r²SCAN", "program": "dft", "known_error": "In our tests on 21 metals, its reflectance near 633 nm missed the measured one by 4 percentage points in the median, but by 19 to 28 in copper, TiN and AuAl₂, and in an earlier test by 38 in VN."}, "notes": ["The spectrum is that of independent particles, without local fields or spin–orbit coupling. The free electrons' damping isn't calculated, but taken as 0.1 eV. The transitions between bands are smeared by 0.1 eV, and their lifetimes, which would smooth peaks and dips, are left out.", "A reflectance is a flat surface's at normal incidence, and the colour is that of its mirror reflection in daylight. They and ε are means over polarisations. The film is free-standing and has that mean ε, and the sunlight is AM1.5G. The sphere is far smaller than the wavelength, and a value for a range is a mean over photon energy.", "The lowest plasmon is taken as the first energy at which ε₁ rises through zero with an ε₂ under 2, or under 5 if that zero is sharp. The strongest peak of energy loss can lie far higher. Over 8 eV ε₁ often grazes zero, so the plasmon can be many eV wide, and another zero could have counted. Its energy hasn't been tested against measurement."], "values": {"unscreened_plasma_energy_of_free_electrons_eV": 3.45, "least_unscreened_plasma_energy_over_polarisations_eV": 2.52, "polarisation_of_plasmon_and_onset": "along b", "lowest_plasmon_eV": 11.98, "interband_onset_eV": null, "reflectance_percent": {"450 nm": 37, "550 nm": 39, "633 nm": 46, "650 nm": 46}, "permittivity_at_633_nm": {"ε1": 0.27, "ε2": 12}, "interband_ε2": {"0.5 eV": 29, "0.75 eV": 27, "1 eV": 21, "1.25 eV": 18, "1.5 eV": 14, "2 eV": 11, "3 eV": 9.7, "5 eV": 7.2}, "colour_CIELAB": {"L*": 69, "a*": 4, "b*": 3, "C*": 6}, "sunlight_absorbed_by_an_opaque_piece_percent": 52, "daylight_through_a_10_nm_film_percent": 41, "width_of_hyperbolic_range_eV": 0.0, "absorption_of_a_small_sphere_in_water_um2_per_um3": {"400 to 700 nm": 19, "700 to 1350 nm": 8.3}, "mean_interband_ε2_from_800_to_2500_nm": 22}, "structure": {"cell": {"a": 6.499, "b": 3.3, "c": 9.563}, "sites": [["Sc", "2e", 0.25, 0, 0.0469], ["Sc", "4j", 0.012, 0.5, 0.2947], ["Al", "2e", 0.25, 0, 0.4996], ["C", "2e", 0.25, 0, 0.2906], ["C", "4j", 0.0125, 0.5, 0.9316]], "relaxed_in": "r²SCAN", "starting_structure": "a calculated one, made by putting other elements into a structure from the Materials Project or the Crystallography Open Database and relaxing it with the learned potential PET-OMat"}, "ground_state": {"method": "r²SCAN", "program": "dft", "energy_above_hull_meV_per_atom": 66, "magnetic_order": "none"}, "notes_on_the_results": {"notes": ["The free electrons' plasma energy is 3.45 eV (3.7 along a, 4.0 along b and 2.5 along c). The plasmon is given for light polarised along b, where the crystal conducts best. That polarisation's ε₁ first rises through zero at 2.24 eV, but with an ε₂ of 8.9 that is too damped to count as a plasmon. The lowest zero that is sharp, or has little loss, is the plasmon at 11.98 eV.", "Up to 8 eV, the mean ε₂ of the transitions between bands has a local peak of 30 at 0.6 eV. For light polarised along b, the ε₂ of the transitions between bands is already over 1 at 0.3 eV, the lowest energy that is looked at, so no onset is given. A clear window, in which it stays under 1 just above the plasmon, is looked for only where the plasmon lies under 5 eV.", "At 633 nm, by axis, ε is 2.0 + 11i along a, −3.0 + 12i along b and 1.8 + 13i along c. Depending on the polarisation, it reflects 41% along a, 51% along b and 44% along c, a contrast of 10 points.", "The absorption of a small sphere of it in water has no strong, clear peak between 0.5 and 5 eV, but rises to 55 μm² per μm³ by 5 eV. The sphere's plasmon needs ε₁ near −3.5 and a small ε₂.", "From 0.55 eV to 2.24 eV, ε₁ is negative for one polarisation and positive for another, and that is the widest of several such stretches. But to count as hyperbolic it has to be larger in size than ε₂ in both, and no such range is 0.05 eV wide. Within that stretch it comes nearest at 0.92 eV, where ε is −7.2 + 20i along a, −16 + 28i along b and 13 + 22i along c."]}, "run_times": {"this_property": ["r²SCAN single point with independent-particle optics (14 atoms, 300 k-points, 150-point k-mesh for the optics, 143 bands, k·p interpolation between the k-points): 97 s on 4 vCPUs (AMD EPYC)."]}}